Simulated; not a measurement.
{"formula": "Ba2BiFeS5", "space_group": "Pnma", "property": "relaxed structure and ground state", "method": {"name": "PBE+D3", "program": "dft", "in_general": "The crystal is relaxed with density functional theory in a plane-wave PAW code, using PBE+D3, with spin. That is PBE, a GGA functional, with the D3(BJ) correction for dispersion forces. DFT starts from a learned potential's guess (PET-MAD or PET-OMat) where that lies near the starting structure, and from the starting structure too where the guess goes far. A few collinear magnetic orders are tried wherever a moment survives, and the relaxation keeps the starting symmetry unless such an order lowers it. All this is at 0 K, for perfectly ordered crystals, without zero-point energy, spin–orbit coupling or a Hubbard U.", "caveats": ["Spin–orbit coupling, which is left out, may narrow or close this gap. In our tests on 266 insulators with bismuth, pooled over methods from PBE and r²SCAN to hybrids and G₀W₀, it took 0.45 eV off the gap in the median, and up to 1.7."]}, "values": {"volume_Å3_per_atom": 25.52, "density_g_per_cm3": 5.06, "formation_energy_eV_per_atom": -1.265, "band_gap_eV": 0.74, "least_direct_gap_eV": 0.74, "magnetic_order": "antiferromagnetic", "net_spin_moment_μB_per_formula_unit": 0.0, "largest_atomic_spin_moment_μB": 3.2}, "structure": {"cell": {"a": 11.993, "b": 8.883, "c": 8.625}, "sites": [["Ba", "8d", 0.178, 0.0115, 0.1123], ["Bi", "4c", 0.488, 0.25, 0.9554], ["Fe", "4c", 0.4051, 0.25, 0.3294], ["S", "4c", 0.0047, 0.25, 0.9567], ["S", "4c", 0.2231, 0.25, 0.3845], ["S", "4c", 0.2831, 0.25, 0.8668], ["S", "8d", 0.0542, 0.546, 0.6843]], "relaxed_in": "PBE+D3", "starting_structure": "a measured one from the Crystallography Open Database", "before_relaxation": {"space_group": "Pnma", "cell": {"a": 12.121, "b": 8.913, "c": 8.837}, "sites": [["Ba", "8d", 0.1774, 0.0089, 0.1166], ["Bi", "4c", 0.4827, 0.25, 0.9673], ["Fe", "4c", 0.4052, 0.25, 0.3279], ["S", "4c", 0.0054, 0.25, 0.963], ["S", "4c", 0.2249, 0.25, 0.3835], ["S", "4c", 0.2854, 0.25, 0.8737], ["S", "8d", 0.0552, 0.5457, 0.6815]]}}, "measured": ["Measured at an unlisted temperature: a = 12.121 Å, b = 8.913 Å and c = 8.837 Å (Geng et al., Inorganic Chemistry, 2011; COD 4324723). The relaxed volume is 3.8% smaller. In the measured cell, the relaxed fractional coordinates put every atom within 0.13 Å of its measured place."], "notes_on_the_results": {"notes": ["Relaxed Ba₂BiFeS₅: space group Pnma, 36 atoms in the primitive cell, 25.52 Å³ per atom, 5.06 g/cm³", "Neighbours: Ba has 8 S at 3.21 to 3.31 Å [1 more S at 4.01 Å]. Bi has 6 S at 2.57 to 3.14 Å [BiS₆ octahedron, uneven bonds, angles 76 to 122°; 1 more S at 3.56 Å]. Fe has 4 S (1 at 2.20, 1 at 2.23 and 2 at 2.26 Å) [FeS₄ tetrahedron]. S1 has 1 Fe at 2.20 Å and 4 Ba (2 at 3.25 and 2 at 3.26 Å). S2 has 1 Fe at 2.23 Å, 1 Bi at 3.14 Å and 4 Ba (2 at 3.21 and 2 at 3.27 Å). S3 has 1 Bi at 2.57 Å and 4 Ba (2 at 3.23 and 2 at 3.25 Å). S4 has 1 Fe at 2.26 Å, 2 Bi at 2.73 and 3.00 Å and 2 Ba at 3.29 and 3.31 Å. The shortest Bi–Fe distance is 3.38 Å and Ba–Fe 3.51 Å.", "Formation energy: −1.265 eV per atom, from bcc Ba (space group Im-3m), rhombohedral Bi (space group R-3m), ferromagnetic bcc Fe (space group Im-3m) and orthorhombic S₈ (space group Fddd).", "Magnetism: antiferromagnetic, with no net moment. Spins are opposed in all of the Fe–Fe pairs at 5.79 Å and in half at 6.15 Å. The moments within atomic spheres, whose radii are about 0.4 of each atom's shortest bond and so grow with it, are Fe ±3.20, S1 ±0.18, S2 ±0.15, S4 ±0.13 μB.", "This is the lowest state found from ten collinear starts. On the structure relaxed from parallel spins, rougher runs with fewer k-points give the states these energies in meV per Fe, by the share of Fe–Fe pairs that are opposed: this order (all at 5.81 Å and half at 6.15 Å), −40; half at 5.81 Å and half at 6.15 Å, −37; all at 5.81 Å and none at 6.15 Å, −31; none at 5.81 Å and half at 6.15 Å, −30; parallel, 0. With each relaxed and with the full k-points, this state lies 39 meV per Fe below parallel spins. The list leaves out further states, from −27 up.", "Band gap (PBE+D3): 0.74 eV, direct. That is in the zone of the magnetic cell, which is twice as large as the crystal's primitive cell and folds its bands. Spin–orbit coupling, which is left out, may narrow or close this gap. In our tests on 266 insulators with bismuth, pooled over methods from PBE and r²SCAN to hybrids and G₀W₀, it took 0.45 eV off the gap in the median, and up to 1.7."]}, "run_times": {"this_calculation": ["The learned potential PET-OMat, first guess at the structure, which DFT may not use (36 atoms): 11 s on 4 vCPUs (AMD EPYC).", "PBE+D3 single point, 3 runs (36 atoms): from 30 s (3×3×3 k-mesh, light settings) to 2.4 min (18 k-points, spin-polarised) on 4 vCPUs (Intel Xeon), summing to 4.0 min.", "PBE+D3 single point, 12 runs (spin-polarised): from 18 s (36 atoms, 3×3×3 k-mesh, light settings) to 2.4 min (72 atoms, 32 k-points) on 16 vCPUs, summing to 9.2 min.", "PBE+D3 relaxation, 2 runs (spin-polarised, 6 steps): 43 s (36 atoms, 24 k-points) and 87 s (72 atoms, 12 k-points) on 16 vCPUs (Intel Xeon).", "PBE+D3 single point with band energies, 2 runs (72 atoms, 32 k-points, spin-polarised): 3.3 min (bands at 33 k-points) and 8.0 min (bands at 49 k-points) on 16 vCPUs (Intel Xeon).", "s-dftd3, D3 dispersion energies at several volumes (36 atoms): 2 s on 4 vCPUs (AMD EPYC).", "Together these used 6.3 vCPU-hours."]}}